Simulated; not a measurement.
{"formula": "RbAuF6", "space_group": "R-3", "property": "relaxed structure and formation energy", "method": {"name": "r²SCAN", "program": "our DFT code", "known_error": "On oxides and halides in our tests, it missed measured formation enthalpies by 0.07 eV per atom and volumes by 1% on average. Its competing phases and elements may have used one too. Put on one zero, their energies agreed within 0.13 meV per atom in nine of ten, but about one magnetic run in fifty ended in another state."}, "notes": ["A learned potential took the relaxation's first steps, and DFT finished it. No distortion of lower symmetry was looked for, except any that an order of spins or orbitals brings, so the crystal may be unstable against one.", "The values with spin–orbit coupling rest on a further run, with no atom moved. All the others leave it out. In our tests on six compounds, our DFT code and VASP differed by 0.01 eV per atom on average in the coupling's effect on the formation energy.", "The hull is built from a list of measured and predicted phases of these elements, in the same method. Most of those were relaxed by a learned potential and then loosely by DFT, which in a few left the potential's cell as it was.", "In our tests the cohesive energies of 22 transition metals missed by 0.4 eV per atom on average, and a compound carries its elements' errors in proportion.", "The formation energy is relative to bcc Rb, fcc Au and F₂ molecules.", "In our tests on compounds of Rh, Ir, Pd, Pt or Au with oxygen or a halogen, the gap in r²SCAN was typically 30 to 50% narrower than HSE06's, which may itself be too wide."], "structure": {"cell": {"a": 7.623, "c": 7.556}, "sites": [["Rb", "3a", 0, 0, 0], ["Au", "3b", 0, 0, 0.5], ["F", "18f", 0.0558, 0.2234, 0.6505]], "relaxed_in": "r²SCAN", "before_relaxation": {"source": "a calculated one from the Materials Cloud three-dimensional crystals database, as copied in the data set Massive Atomic Diversity", "space_group": "R-3", "cell": {"a": 7.697, "c": 7.596}, "sites": [["Rb", "3a", 0, 0, 0], ["Au", "3b", 0, 0, 0.5], ["F", "18f", 0.0624, 0.223, 0.6505]]}}, "values": {"formation_energy_eV_per_atom": -1.707, "energy_above_hull_meV_per_atom": 0, "cohesive_energy_eV_per_atom": 2.89, "band_gap_eV": 2.87, "gap_is_direct": true, "least_direct_gap_eV": 2.87, "density_g_per_cm3": 5.19, "volume_Å3_per_atom": 15.84, "magnetic_order": "none", "formation_energy_with_spin_orbit_eV_per_atom": -1.741, "band_gap_with_spin_orbit_eV": 2.82, "least_direct_gap_with_spin_orbit_eV": 2.84, "dimensions_of_bonding": 3, "is_polar": false, "nearest_neighbours_Å": {"Au–F": 1.91, "Rb–F": 2.96}, "neighbours": {"Rb": "12 F (6 at 2.96 and 6 at 3.05 Å) [RbF₁₂ cuboctahedron]", "Au": "6 F at 1.91 Å [AuF₆ octahedron]", "F": "1 Au at 1.91 Å and 2 Rb at 2.96 and 3.05 Å"}, "shortest_distances_of_other_pairs_Å": {"Rb–Au": 3.78}, "lowest_mixture_of_other_formulas": [{"formula": "Rb2AuF6", "space_group": "C2/m", "share_of_atoms": 0.562, "formation_energy_eV_per_atom": -2.069, "structure_is_from": "Alexandria"}, {"formula": "AuF5", "space_group": "P2_1/c", "share_of_atoms": 0.375, "formation_energy_eV_per_atom": -0.942, "structure_is_by_analogy": true}, {"formula": "F2", "space_group": "C2/c", "share_of_atoms": 0.062, "formation_energy_eV_per_atom": -0.048, "structure_is_from": "the Materials Project"}], "energy_above_that_mixture_meV_per_atom": -187}, "notes_on_the_results": {"notes": ["The AuF₅ in the mixture lies 9 meV per atom below a measured form, which is in space group Pnma (COD 1510145).", "Another structure of this formula, one built by analogy with a form of KAuF₆, in space group R-3m, lies 6 meV per atom above the crystal.", "The relaxed crystal is itself among the listed phases, one from our own calculations.", "No moments survive from a start with parallel spins.", "The band gap is direct, at the zone-boundary point k = (0.5, 0.5, 0). Here k is in the reciprocal axes of the conventional cell."]}, "run_times": {"relaxation_and_ground_state": ["Our DFT code, r²SCAN single point, 3 runs (8 atoms): from 5 s (54 k-points) to 10 s (320 k-points) on 4 vCPUs (AMD EPYC), summing to 21 s.", "Our DFT code, r²SCAN relaxation (8 atoms, 81 k-points, 6 steps): 8 s on 4 vCPUs (AMD EPYC).", "Our DFT code, r²SCAN single point with band energies, 2 runs (8 atoms, 81 k-points): 5 s (bands at 8 k-points) and 9 s (bands at 78 k-points) on 4 vCPUs (AMD EPYC).", "Our DFT code, r²SCAN+SOC single point with band energies (8 atoms, 54 k-points, bands at 10 k-points): 8 s on 4 vCPUs (AMD EPYC).", "Together these used 3.4 vCPU-minutes."]}}